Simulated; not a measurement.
{"formula": "Ti2TaNb2B6", "space_group": "Cmmm", "property": "plasma frequency and Fermi velocity", "method": {"name": "r²SCAN", "program": "The DFT code and BoltzTraP2 26.3.1", "known_error": "In our tests on 28 metals, its plasma frequencies missed the measured ones by 13% in the median and were mostly too high, most of all in the magnets Fe and FeSn, at 1.7 and 2.6 times the measured."}, "notes": ["BoltzTraP2 interpolated the bands from 818 irreducible k-points. The sums over the Fermi surface are at 300 K, without spin–orbit coupling. The plasma frequency is Drude's, unscreened. All electrons are taken to have one mean free path λ, which isn't calculated. Correlations that make electrons heavier are left out."], "values": {"plasma_frequency_eV": 3.61, "rms_fermi_velocity_1e5_m_per_s": 5.2, "resistivity_times_mean_free_path_1e-16_ohm_m2": 20.5, "lowest_plasma_frequency_eV": 2.97, "highest_plasma_frequency_eV": 4.4, "resistivity_times_mean_free_path_along_best_axis_1e-16_ohm_m2": 14.4, "resistivity_times_mean_free_path_along_worst_axis_1e-16_ohm_m2": 30.2}, "structure": {"cell": {"a": 3.097, "b": 22.581, "c": 3.279}, "sites": [["Ti", "4i", 0, 0.3866, 0], ["Ta", "2a", 0, 0, 0], ["Nb", "4j", 0, 0.1931, 0.5], ["B", "4i", 0, 0.2721, 0], ["B", "4j", 0, 0.0817, 0.5], ["B", "4j", 0, 0.4598, 0.5]], "relaxed_in": "r²SCAN", "starting_structure": "a calculated one from the Open Quantum Materials Database"}, "ground_state": {"method": "r²SCAN", "program": "dft", "energy_above_hull_meV_per_atom": 26, "magnetic_order": "none"}, "notes_on_the_results": {"notes": ["The plasma frequency is 4.40 eV along a, 3.31 along c and 2.97 along b, with a root mean square of 3.61. On their own k-mesh, these sums have 0.19 states per eV and atom at the Fermi level.", "The resistivity times λ is 14.4 × 10⁻¹⁶ Ω m² along a, 22.9 along c and 30.2 along b, with a harmonic mean of 20.5."]}, "run_times": {"this_property": ["r²SCAN single point with band energies, 5 runs (11 atoms, 560 k-points): from 8 s (bands at 128 k-points) to 14 s (bands at 818 k-points) on 16 vCPUs (AMD EPYC), summing to 52 s.", "BoltzTraP2, band interpolation and Boltzmann transport, 3 runs (11 atoms, 5 bands): from 4 s (128 irreducible k-points) to 6 s (818 irreducible k-points) on 4 vCPUs (Intel Xeon), summing to 14 s.", "Together these used 15 vCPU-minutes."]}}